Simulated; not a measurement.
{"formula": "Y2AgIn2", "space_group": "P4/mbm", "property": "relaxed structure and formation energy", "method": {"name": "r²SCAN", "program": "dft", "known_error": "On alloys and other crystals with few anions or none in our tests, it missed measured formation enthalpies by 0.05 eV per atom and volumes by 1.5% on average. Its competing phases and elements may have used any of our builds. Put on one zero, their energies agreed within 0.13 meV per atom in nine of ten, but about one magnetic run in fifty ended in another state."}, "notes": ["A learned potential took the relaxation's first steps, and DFT finished it. No distortion of lower symmetry was looked for, except any that an order of spins or orbitals brings, so the crystal may be unstable against one.", "The hull is built from a list of measured and predicted phases of these elements, in the same method. Most of those were relaxed by a learned potential and then loosely by DFT, which in a few left the potential's cell as it was.", "In our tests the cohesive energies of 22 transition metals missed by 0.4 eV per atom on average, and a compound carries its elements' errors in proportion.", "The states at the Fermi level are averaged over about 0.1 eV.", "The formation energy is relative to hcp Y (ferromagnetic in r²SCAN, unlike the real metal; the moments lower that metal by about 40 meV per Y atom), fcc Ag and tetragonal In.", "Our list of phases has no other structure of this formula, so none was compared."], "caution": "Some of these results are doubtful; see the notes after them.", "structure": {"cell": {"a": 7.356, "c": 4.72}, "sites": [["Y", "4g", 0.1663, 0.6663, 0], ["Ag", "2b", 0, 0, 0.5], ["In", "4h", 0.3601, 0.8601, 0.5]], "relaxed_in": "r²SCAN", "before_relaxation": {"source": "a calculated one from the Alexandria database", "space_group": "P4/mbm", "cell": {"a": 7.422, "c": 4.7}, "sites": [["Y", "4g", 0.1664, 0.6664, 0], ["Ag", "2b", 0, 0, 0.5], ["In", "4h", 0.3606, 0.8606, 0.5]]}}, "values": {"formation_energy_eV_per_atom": -0.485, "energy_above_hull_meV_per_atom": 71, "cohesive_energy_eV_per_atom": 3.67, "band_gap_eV": 0.0, "states_at_fermi_level_per_eV_per_atom": 0.65, "unenhanced_sommerfeld_coefficient_mJ_per_K2_per_mol_of_atoms": 1.52, "density_g_per_cm3": 6.7, "volume_Å3_per_atom": 25.54, "magnetic_order": "ferromagnetic", "kind_of_order_is_decided_in_this_method": false, "net_moment_μB_per_formula_unit": 0.18, "dimensions_of_bonding": 3, "is_polar": false, "nearest_neighbours_Å": {"Ag–In": 2.84, "Y–In": 3.1}, "neighbours": {"Y": "6 In (2 at 3.10 and 4 at 3.27 Å), 5 Y (1 at 3.46 and 4 at 3.88 Å) and 4 Ag at 3.62 Å", "Ag": "4 In at 2.84 Å and 8 Y at 3.62 Å [cuboctahedron]", "In": "2 Ag at 2.84 Å, 1 In at 2.91 Å and 6 Y (2 at 3.10 and 4 at 3.27 Å)"}, "lowest_mixture_of_other_formulas": [{"formula": "YAgIn", "space_group": "P-62m", "share_of_atoms": 0.6, "formation_energy_eV_per_atom": -0.513, "structure_is_by_analogy": true}, {"formula": "YIn", "space_group": "Cmcm", "share_of_atoms": 0.4, "formation_energy_eV_per_atom": -0.621, "structure_is_by_analogy": true}], "energy_above_that_mixture_meV_per_atom": 71}, "notes_on_the_results": {"notes": ["The YIn in the mixture lies 17 meV per atom below a measured form, which is in space group Pm-3m (COD 1539397).", "The magnetic order is undecided, since the lowest states are too close to rank with confidence. DFT often gives a metal weak moments that the real one lacks, so this one's may not be real."]}, "run_times": {"relaxation_and_ground_state": ["The learned potential PET-MAD, first guess at the structure, which DFT may not use (10 atoms): 14 s on 4 vCPUs (AMD EPYC).", "r²SCAN single point, 7 runs (10 atoms): from 4 s (128 k-points, light settings) to 44 s (128 k-points, spin-polarised, light settings) on 4 vCPUs (AMD EPYC), summing to 1.8 min.", "r²SCAN single point, 5 runs (spin-polarised): from 18 s (10 atoms, 350 k-points) to 60 s (20 atoms, 64 k-points, light settings) on 16 vCPUs (Intel Xeon), summing to 3.0 min.", "r²SCAN relaxation, 3 runs (10 atoms): from 7 s (350 k-points, 4 steps) to 38 s (350 k-points, spin-polarised, 4 steps) on 16 vCPUs (Intel Xeon), summing to 60 s.", "r²SCAN single point with band energies (10 atoms, 350 k-points, bands at 106 k-points, spin-polarised): 13 s on 16 vCPUs (AMD EPYC).", "Together these used 75 vCPU-minutes."]}}